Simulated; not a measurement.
{"formula": "Sr3Pt4Si2", "space_group": "C2/m", "property": "plasma frequency and Fermi velocity", "method": {"name": "r²SCAN", "program": "The DFT code and BoltzTraP2 26.3.1", "known_error": "In our tests on 28 metals, its plasma frequencies missed the measured ones by 13% in the median and were mostly too high, most of all in the magnets Fe and FeSn, at 1.7 and 2.6 times the measured."}, "notes": ["BoltzTraP2 interpolated the bands from 765 irreducible k-points. The sums over the Fermi surface are at 300 K, without spin–orbit coupling. The plasma frequency is Drude's, unscreened. All electrons are taken to have one mean free path λ, which isn't calculated. Correlations that make electrons heavier are left out."], "structure": {"cell": {"a": 11.59, "b": 4.211, "c": 9.014, "beta": 112.09}, "sites": [["Sr", "2a", 0, 0, 0], ["Sr", "4i", 0.3911, 0, 0.3073], ["Pt", "4i", 0.1639, 0, 0.4233], ["Pt", "4i", 0.2782, 0, 0.924], ["Si", "4i", 0.3291, 0, 0.6949]], "relaxed_in": "r²SCAN", "starting_structure": "a calculated one from the Alexandria database"}, "values": {"plasma_frequency_eV": 3.13, "rms_fermi_velocity_1e5_m_per_s": 4.95, "resistivity_times_mean_free_path_1e-16_ohm_m2": 27.4, "lowest_plasma_frequency_eV": 1.18, "highest_plasma_frequency_eV": 4.43, "resistivity_times_mean_free_path_along_best_axis_1e-16_ohm_m2": 14.7, "resistivity_times_mean_free_path_along_worst_axis_1e-16_ohm_m2": 139}, "ground_state": {"method": "r²SCAN", "program": "dft", "energy_above_hull_meV_per_atom": 47, "magnetic_order": "none"}, "notes_on_the_results": {"notes": ["The plasma frequency is 4.43 eV along b, 2.91 along c and 1.18 normal to the bc plane, with a root mean square of 3.13. On their own k-mesh, these sums have 0.35 states per eV and atom at the Fermi level.", "The resistivity times λ is 14.7 × 10⁻¹⁶ Ω m² along b, 29.3 at 2° from c and 139 at 2° from the normal to the bc plane, with a harmonic mean of 27.4."]}, "run_times": {"this_property": ["r²SCAN single point with band energies, 5 runs (9 atoms, 240 k-points): from 13 s (bands at 314 k-points) to 22 s (bands at 765 k-points) on 16 vCPUs (AMD EPYC), summing to 85 s.", "BoltzTraP2, band interpolation and Boltzmann transport, 3 runs (9 atoms, 5 bands): from 4 s (111 irreducible k-points) to 6 s (765 irreducible k-points) on 4 vCPUs (AMD EPYC), summing to 15 s.", "Together these used 24 vCPU-minutes."]}}